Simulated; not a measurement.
{"material": "amorphous SiO₂/largely crystalline HfO₂ with an oxide layer of 50% La and 50% Pm", "family": "dipole layers between amorphous silica and largely crystalline hafnia", "design": {"dopant": "La", "codopant": "Pm", "share": 50}, "added_cations_1e14_per_cm2": {"La": 3.63, "Pm": 3.63}, "method": "Learned potentials made this structure. NEP89 quenched the two films, and PET-MAD relaxed them, and then, with every mass set to 25 u, melted the middle of the stack at 5000 K, held it at 3200 K for 4.5 ps, cooled it to 1400 K in 9 ps and then to 100 K, and relaxed it. r²SCAN in our DFT code at 500 eV (PAW, Γ point, dipole correction) then relaxed it for up to 12 steps, towards 0.12 eV/Å. Atoms tagged 0 stayed where the potentials put them, and those tagged 2 moved as one body. The undoped stacks' and crystalline oxides' values were calculated beforehand in our DFT code, with the same PAW files. A threshold shift is the vacuum step of a blank, which is the same stack with a layer of HfO₂, less this stack's. The learned potential is poor for open 4f shells, so it melted La in place of Pm, and only the DFT relaxation tells the two apart. There Pm is trivalent, with its 4f electrons held in the core, so their levels are left out of the gap.", "check_against_measurements": "This method missed its check: for six elements, differences between mean shifts were 0.32 V off, where 0.25 was allowed and predicting no change gives 0.44. That supports a large change's direction, and not its size. The other quantities are unchecked. No measured shift was compared for Pm.", "limits": "There is no silicon channel, gate metal or fixed charge, and the layer was put at the interface by hand. The potentials have no explicit long-range electrostatics. PET-MAD's energies favour large dipoles more than r²SCAN's do, so it probably exaggerates differences between layers. The slab's free faces can set its gap. The melt's height is fixed by an assumed volume for each oxide, which the added thickness mostly repeats.", "note": "This is one small glass. Its step scatters from glass to glass by 0.6 to 1.2 V, depending on the layer, so only the mean of many is a prediction. A state's shares are as our DFT code divides it among the atoms, and another division would give other shares.", "caution": "Some of these results are doubtful; see the notes after them.", "zero_of_the_shifts": "The blank only adds HfO₂ to HfO₂, which should shift nothing, yet its vacuum step lies 0.26 ± 0.05 V from that of the stack with no layer, for an unknown cause. So the zero of these shifts is unsure by about that much, and those from the blank were mostly more negative than the measured ones.", "threshold_shift_of_all_cells_V": {"mean": -0.675, "standard_error": 0.064, "cells": 128, "mean_from_the_stack_with_no_layer": -0.411}, "r2SCAN": {"vacuum_step_hafnia_less_silica_eV": 0.03, "slab_gap_eV": 3.504, "highest_filled_state_shares": {"Si": 0.0, "O": 0.96, "Hf": 0.04, "La": 0.0, "Pm": 0.0}, "lowest_empty_state_shares": {"Si": 0.07, "O": 0.44, "Hf": 0.0, "La": 0.05, "Pm": 0.44}, "threshold_shift_V": -2.052, "largest_force_left_eV_per_angstrom": 0.114, "dopants": {"La": {"effective_coordination_number": 5.47, "oxygen_bond_angstrom": 2.446, "share_of_its_oxygens_on_Si": 0.7, "share_of_its_oxygens_on_Hf": 0.39}, "Pm": {"effective_coordination_number": 5.56, "oxygen_bond_angstrom": 2.37, "share_of_its_oxygens_on_Si": 0.78, "share_of_its_oxygens_on_Hf": 0.35}}, "Si_O_Si_bridges": 35, "oxygens_on_one_Si": 25, "O_O_bonds": 0}, "structure_from_the_learned_potentials": {"cell_angstrom": [10.5, 10.5, 30.0], "elements": "Si O Si O Si O Si Si O O O Si O Si O O O Si O O O O Si O Si O O O O Si O O O O O O Si Si Si Si Si O O O O O Si O O O O O O O O O Si O O O Si Si O O O Si O Si O O Si Si O O Hf Hf O O Hf O Hf O O O O Hf Hf O Hf O Hf O O Hf O O O O O Hf O Hf O O O O Hf O O O O Hf O O Hf O O Hf Hf O O Hf O Hf Hf O Hf O O O Hf O O O Hf O O O O O O Hf Hf O La O O O O O Pm Pm Pm Pm La O O La O O La O O O", "tags": "01010000111111011111110110011001001011101000011110000010000101001101001012122112212112211222111221112121111122121111221112221212122122122212122211111111111111111111", "positions_angstrom": [[3.743, 9.258, 7.553], [2.712, 6.158, 11.743], [0.996, 9.025, 6.712], [4.045, 1.5, 14.784], [5.669, 6.847, 7.72], [3.729, 0.395, 7.767], [1.188, 6.043, 6.393], [9.689, 3.949, 6.161], [8.933, 0.268, 10.773], [2.407, 8.519, 12.967], [7.479, 8.477, 14.738], [8.8, 1.45, 9.659], [1.986, 9.944, 10.701], [1.147, 6.155, 11.143], [6.398, 7.084, 9.145], [8.142, 5.567, 16.245], [0.576, 6.471, 12.693], [5.538, 1.631, 15.374], [0.405, 4.973, 10.321], [8.793, 2.864, 10.342], [1.708, 10.38, 18.543], [2.632, 6.37, 14.529], [3.985, 4.706, 6.514], [7.027, 9.753, 12.39], [0.018, 2.948, 13.952], [5.349, 4.508, 5.588], [6.988, 3.467, 7.422], [6.369, 0.176, 14.967], [1.492, 0.157, 15.138], [10.188, 5.199, 8.827], [9.614, 4.097, 7.788], [7.888, 1.095, 16.967], [8.946, 6.193, 9.111], [3.477, 3.138, 6.752], [1.065, 7.505, 10.278], [4.702, 2.614, 8.834], [2.134, 6.416, 16.126], [8.109, 6.429, 17.578], [5.471, 1.778, 10.035], [4.295, 1.884, 7.45], [6.471, 9.407, 13.911], [2.595, 9.152, 6.404], [4.532, 5.652, 7.764], [8.241, 4.316, 5.456], [0.747, 9.041, 8.323], [4.994, 0.31, 10.338], [2.166, 6.947, 13.14], [7.495, 5.889, 11.34], [8.163, 8.308, 10.508], [8.18, 1.117, 6.418], [0.695, 7.567, 6.045], [9.844, 1.242, 8.427], [0.072, 10.287, 6.224], [0.232, 5.026, 5.575], [9.591, 9.084, 12.682], [2.716, 5.594, 5.989], [6.854, 4.629, 6.27], [5.634, 1.477, 6.637], [7.288, 1.22, 8.828], [6.502, 2.849, 15.015], [9.772, 1.103, 6.776], [8.456, 9.439, 11.615], [5.046, 8.304, 7.217], [3.22, 8.6, 8.946], [6.004, 2.659, 11.191], [7.757, 6.8, 10.054], [6.85, 6.189, 6.78], [1.685, 8.83, 9.6], [0.929, 5.877, 8.004], [10.278, 2.436, 5.977], [0.049, 0.562, 15.787], [7.044, 1.832, 7.332], [1.136, 3.464, 14.957], [3.109, 3.044, 22.531], [5.569, 1.332, 19.028], [1.86, 6.536, 24.118], [5.963, 4.791, 24.542], [6.969, 4.834, 20.644], [2.861, 10.058, 20.321], [0.713, 4.787, 24.544], [1.86, 3.039, 24.118], [7.012, 1.293, 20.494], [8.358, 3.038, 22.532], [9.47, 3.108, 18.879], [0.262, 1.594, 17.019], [9.772, 8.286, 23.014], [7.11, 3.039, 24.118], [0.492, 6.613, 16.07], [2.896, 3.01, 20.44], [0.716, 8.287, 24.538], [4.522, 8.291, 23.014], [5.637, 10.04, 22.728], [4.285, 4.717, 20.896], [5.458, 4.764, 19.281], [1.53, 3.105, 18.817], [0.715, 1.289, 24.541], [8.357, 6.542, 22.531], [4.25, 8.34, 20.832], [9.675, 9.722, 15.996], [5.456, 8.313, 19.017], [3.156, 4.792, 24.49], [8.158, 6.573, 20.505], [0.386, 6.535, 22.728], [4.212, 3.116, 18.837], [1.77, 8.367, 20.328], [6.848, 10.001, 18.749], [8.208, 10.0, 20.373], [9.419, 8.209, 20.842], [0.388, 3.039, 22.728], [3.106, 10.038, 22.53], [9.522, 4.803, 20.926], [9.773, 4.787, 23.015], [1.77, 4.746, 20.813], [9.273, 4.019, 13.93], [0.293, 1.296, 19.132], [1.728, 1.302, 20.649], [8.407, 1.292, 24.49], [1.859, 10.037, 24.115], [7.551, 9.707, 16.722], [9.506, 1.338, 20.862], [9.538, 10.175, 18.911], [9.773, 1.289, 23.014], [5.964, 1.289, 24.543], [7.108, 6.54, 24.117], [8.102, 3.027, 20.39], [3.157, 8.289, 24.488], [2.807, 6.622, 20.393], [3.157, 1.291, 24.483], [4.319, 6.517, 19.003], [8.404, 4.79, 24.486], [4.522, 4.79, 23.015], [4.309, 1.333, 20.757], [8.408, 8.29, 24.49], [8.357, 10.04, 22.532], [0.36, 4.707, 19.383], [5.636, 3.039, 22.729], [3.107, 6.539, 22.531], [5.965, 8.292, 24.541], [6.738, 3.162, 18.727], [0.384, 10.038, 22.728], [6.935, 8.185, 20.436], [4.525, 1.289, 23.012], [7.111, 10.039, 24.119], [5.636, 6.541, 22.727], [0.914, 0.098, 12.768], [4.962, 8.929, 13.657], [9.79, 1.55, 14.657], [6.767, 6.363, 18.508], [1.415, 6.301, 18.882], [2.587, 7.854, 16.759], [9.336, 7.03, 14.646], [0.45, 8.346, 18.224], [4.285, 9.0, 11.463], [7.756, 3.771, 12.15], [2.599, 2.863, 16.528], [2.732, 5.074, 16.749], [0.487, 2.334, 12.547], [8.436, 3.081, 16.441], [8.516, 7.951, 17.28], [5.156, 1.324, 16.967], [3.752, 9.697, 16.105], [4.284, 10.03, 18.832], [9.236, 6.035, 18.724], [5.684, 8.676, 16.956]]}, "structure_after_r2SCAN": {"cell_angstrom": [10.5, 10.5, 30.0], "elements": "Si O Si O Si O Si Si O O O Si O Si O O O Si O O O O Si O Si O O O O Si O O O O O O Si Si Si Si Si O O O O O Si O O O O O O O O O Si O O O Si Si O O O Si O Si O O Si Si O O Hf Hf O O Hf O Hf O O O O Hf Hf O Hf O Hf O O Hf O O O O O Hf O Hf O O O O Hf O O O O Hf O O Hf O O Hf Hf O O Hf O Hf Hf O Hf O O O Hf O O O Hf O O O O O O Hf Hf O La O O O O O Pm Pm Pm Pm La O O La O O La O O O", "tags": "01010000111111011111110110011001001011101000011110000010000101001101001012122112212112211222111221112121111122121111221112221212122122122212122211111111111111111111", "positions_angstrom": [[3.743, 9.258, 7.553], [2.785, 6.153, 11.599], [0.996, 9.025, 6.712], [4.303, 1.828, 14.414], [5.669, 6.847, 7.72], [3.729, 0.395, 7.767], [1.188, 6.043, 6.393], [9.689, 3.949, 6.161], [9.058, 0.314, 10.722], [2.51, 8.552, 12.748], [7.637, 8.639, 14.479], [8.786, 1.517, 9.654], [2.057, 10.008, 10.568], [1.189, 6.16, 11.11], [6.398, 7.084, 9.145], [8.501, 5.784, 15.755], [0.72, 6.514, 12.688], [5.818, 1.849, 14.95], [0.434, 4.981, 10.301], [8.708, 2.901, 10.393], [2.026, 10.508, 18.09], [2.992, 6.486, 14.343], [3.985, 4.706, 6.514], [7.075, 9.717, 12.11], [0.286, 3.038, 13.527], [5.349, 4.508, 5.588], [6.988, 3.467, 7.422], [6.577, 0.377, 14.556], [1.817, 0.287, 14.81], [10.188, 5.199, 8.827], [9.614, 4.097, 7.788], [8.228, 1.256, 16.457], [8.946, 6.193, 9.111], [3.477, 3.138, 6.752], [1.06, 7.524, 10.266], [4.702, 2.614, 8.834], [2.434, 6.611, 15.923], [8.428, 6.575, 17.136], [5.399, 1.821, 10.09], [4.295, 1.884, 7.45], [6.573, 9.508, 13.661], [2.595, 9.152, 6.404], [4.532, 5.652, 7.764], [8.241, 4.316, 5.456], [0.747, 9.041, 8.323], [4.942, 0.346, 10.337], [2.338, 6.981, 13.005], [7.485, 6.003, 11.354], [8.29, 8.352, 10.291], [8.18, 1.117, 6.418], [0.695, 7.567, 6.045], [9.844, 1.242, 8.427], [0.072, 10.287, 6.224], [0.232, 5.026, 5.575], [9.677, 9.052, 12.505], [2.716, 5.594, 5.989], [6.854, 4.629, 6.27], [5.634, 1.477, 6.637], [7.288, 1.22, 8.828], [6.809, 3.035, 14.49], [9.772, 1.103, 6.776], [8.548, 9.438, 11.44], [5.046, 8.304, 7.217], [3.22, 8.6, 8.946], [5.929, 2.71, 11.227], [7.778, 6.836, 10.034], [6.85, 6.189, 6.78], [1.695, 8.824, 9.58], [0.929, 5.877, 8.004], [10.278, 2.436, 5.977], [0.352, 0.668, 15.415], [7.044, 1.832, 7.332], [1.224, 3.67, 14.657], [3.445, 3.19, 22.091], [5.899, 1.507, 18.613], [2.197, 6.682, 23.678], [6.3, 4.936, 24.101], [7.298, 4.998, 20.203], [3.189, 10.213, 19.899], [1.05, 4.933, 24.104], [2.197, 3.184, 23.677], [7.349, 1.458, 20.063], [8.695, 3.184, 22.092], [9.804, 3.245, 18.442], [0.527, 1.722, 16.618], [10.108, 8.432, 22.573], [7.447, 3.185, 23.678], [0.826, 6.917, 15.818], [3.233, 3.152, 20.008], [1.052, 8.433, 24.098], [4.859, 8.436, 22.573], [5.974, 10.186, 22.288], [4.618, 4.861, 20.463], [5.785, 4.918, 18.848], [1.856, 3.216, 18.402], [1.052, 1.435, 24.1], [8.694, 6.687, 22.091], [4.575, 8.502, 20.395], [10.005, 9.793, 15.548], [5.765, 8.45, 18.602], [3.493, 4.938, 24.05], [8.499, 6.718, 20.067], [0.723, 6.681, 22.288], [4.549, 3.267, 18.417], [2.094, 8.539, 19.914], [7.164, 10.176, 18.34], [8.538, 10.149, 19.939], [9.765, 8.347, 20.371], [0.725, 3.185, 22.287], [3.443, 10.184, 22.09], [9.86, 4.943, 20.484], [10.11, 4.932, 22.574], [2.104, 4.881, 20.374], [9.45, 3.942, 13.429], [0.619, 1.431, 18.719], [2.057, 1.435, 20.228], [8.744, 1.438, 24.049], [2.196, 10.183, 23.675], [7.833, 9.867, 16.358], [9.837, 1.475, 20.42], [9.847, 10.313, 18.46], [10.11, 1.435, 22.574], [6.301, 1.434, 24.103], [7.445, 6.685, 23.676], [8.434, 3.194, 19.949], [3.494, 8.435, 24.048], [3.121, 6.775, 19.975], [3.493, 1.436, 24.043], [4.634, 6.665, 18.598], [8.741, 4.936, 24.046], [4.859, 4.936, 22.574], [4.644, 1.487, 20.336], [8.744, 8.435, 24.05], [8.693, 10.186, 22.092], [0.701, 4.842, 18.951], [5.973, 3.185, 22.289], [3.444, 6.685, 22.091], [6.302, 8.437, 24.1], [7.085, 3.325, 18.288], [0.721, 10.184, 22.288], [7.271, 8.32, 19.977], [4.861, 1.435, 22.572], [7.447, 10.185, 23.679], [5.973, 6.687, 22.286], [1.0, 0.198, 12.496], [5.045, 9.056, 13.496], [10.12, 1.592, 14.225], [7.063, 6.506, 18.022], [1.677, 6.496, 18.526], [2.938, 8.029, 16.562], [9.649, 7.524, 14.456], [0.77, 8.505, 17.896], [4.313, 9.018, 11.366], [7.596, 3.888, 12.188], [2.859, 3.045, 16.077], [2.951, 5.222, 16.523], [0.973, 2.434, 12.218], [8.821, 3.258, 16.029], [8.848, 8.115, 16.905], [5.496, 1.557, 16.552], [3.975, 9.926, 15.876], [4.611, 10.21, 18.41], [9.533, 6.123, 18.271], [5.971, 8.868, 16.576]]}, "notes_on_the_results": {"known_limit": "Where our DFT code holds a lanthanide's 4f shell in the core, it uses pslibrary's PAW files with an added f projector. That projector was set by agreement with VASP, so a repeat in VASP isn't wholly independent. "}, "run_times": ["melt and quench of 2 cells with the learned potential PET-MAD, 64 runs (164 atoms): 2,078 to 4,706 s each on 4 vCPUs (AMD EPYC, Intel Xeon).", "r²SCAN relaxation in our DFT code, 128 runs (164 atoms): 149 to 1,070 s each on 16 vCPUs (AMD EPYC, Intel Xeon).", "HSE06 single point in our DFT code, 4 runs (164 atoms): 526 to 915 s each on 16 vCPUs (AMD EPYC, Intel Xeon)."]}